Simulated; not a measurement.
{"formula": "LaMnRhP2", "space_group": "I-4m2", "property": "orbital make-up of the electronic states", "method": {"name": "r²SCAN, with Löwdin's projections of the states", "program": "our DFT code", "known_error": "In our tests on 61 crystals, our DFT code and VASP agreed within 0.05 eV on a centre and 1 point on a share nine times in ten, but another choice of orbitals often changes a share by 10 to 60% of itself, and typically moves a centre by 0.1 eV, or by 0.3 for an early metal's d and 0.7 for a metal's p."}, "notes": ["Our DFT code projects the states on free atoms' orbitals, made orthogonal by Löwdin's method, and our own script averages over energy, so counts and shares are approximate.", "A shell's centre is the mean energy of the middle 80% of its filled states, over all its element's atoms, and its marks are the means around their 10% and 90% points. Its count includes its share of the bonds, so a formally empty shell has one too.", "Energies are from the Fermi level, and states are counted down to −12 eV, or −17 for La 5d and P 3p. A shell may have gaps between its marks, so its centre is a mean and needn't be a level. Weight in a distant band can pull a mark far out, and the centre too.", "Densities of states are of both spins, and are converged to about 5%, except beside narrow peaks and in dips. Those at the Fermi level are averaged over about 0.1 eV, so beside a steep edge they take in its tail.", "The rest of the states lies in shells that aren't named, such as most elements' outer s, or in no orbital, as between the atoms. Most metals' empty p shells aren't projected on, so their neighbours' counts and shares take in part of that weight.", "The d shell of La is wide enough to take in part of the neighbours' states, so its weight in the filled states and at the Fermi level can be too high.", "The f shell of La is empty in the free atom, so its count is mixed in from other states, and its weight in the filled states and at the Fermi level depends much on the projection.", "The remaining notes are on the crystal's structure and ground state.", "r²SCAN can give a metal moments that are too large, or that the real one lacks, and can choose the wrong order."], "caution": "The crystal's structure or ground state is in some doubt; see the notes after the results.", "values": {"filled_shells": {"La 5d": {"electrons_per_atom": 2.1, "centre_eV": null, "lower_mark_eV": null, "upper_mark_eV": -0.5}, "La 4f": {"electrons_per_atom": 0.2, "centre_eV": -1.98, "lower_mark_eV": -5.7, "upper_mark_eV": -0.2}, "Mn 3d": {"electrons_per_atom": 5.7, "centre_eV": -3.04, "lower_mark_eV": -5.2, "upper_mark_eV": -1.0}, "Rh 4d": {"electrons_per_atom": 8.4, "centre_eV": -3.39, "lower_mark_eV": -5.7, "upper_mark_eV": -1.1}, "P 3p": {"electrons_per_atom": 3.7, "centre_eV": -4.2, "lower_mark_eV": -6.0, "upper_mark_eV": -1.1}}, "states_at_the_fermi_level_per_eV_per_atom": 0.55, "mean_states_per_eV_per_atom_in_ranges_from_the_fermi_level": {"−1.5 to 0 eV": 0.57, "−0.3 to 0 eV": 0.48, "0 to 0.3 eV": 0.62, "0 to 1.5 eV": 0.65}, "shares_at_the_fermi_level_percent": {"Rh 4d": 27, "P 3p": 25, "Mn 3d": 20, "La 5d": 17, "La 4f": 4, "the rest": 7}, "states_at_the_fermi_level_per_eV_per_atom_of_its_element": {"La 5d": 0.46, "La 4f": 0.12, "Mn 3d": 0.55, "Rh 4d": 0.74, "P 3p": 0.35}}, "structure": {"cell": {"a": 3.95, "c": 11.455}, "sites": [["La", "2a", 0, 0, 0], ["Mn", "2c", 0, 0.5, 0.25], ["Rh", "2d", 0, 0.5, 0.75], ["P", "4e", 0, 0, 0.3659]], "relaxed_in": "r²SCAN", "starting_structure": "a calculated one from the Alexandria database"}, "ground_state": {"method": "r²SCAN", "program": "our DFT code", "energy_above_hull_meV_per_atom": 70, "magnetic_order": "antiferromagnetic"}, "notes_on_the_results": {"notes": ["Part of La 5d lies far down, among the s bands, which pull its lower mark down to −9.1 eV, and can pull its centre too, which comes out at −3.15 eV, so neither is given as a value.", "Within 1.5 eV of the Fermi level the density of states, per eV and atom and averaged over about 0.1 eV, is highest (0.92) at the upper end of that range. Within 1.5 eV of the Fermi level it is lowest (0.43) at −0.55 eV.", "The remaining notes are on the crystal's structure and ground state.", "In its magnetic order, a distortion shifts atoms by up to 0.06 Å, which is averaged out in the structure that is given."]}, "run_times": {"this_property": ["Our DFT code, r²SCAN single point with density of states (20 atoms, 175 k-points, 1,080-point k-mesh for the density of states, spin-polarised): 8.1 min on 16 vCPUs (AMD EPYC)."]}}